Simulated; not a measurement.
{"formula": "SrPt2Al3", "space_group": "C2/m", "property": "Bader charges", "method": {"name": "r²SCAN, with Bader's analysis of the density", "program": "our DFT code", "known_error": "In our tests on over 100 crystals, our DFT code's and VASP's mean charges of an element differed by 0.01 e in the median, and by about 0.3 e at most, in perchlorates, where our DFT code's match a calculation with all the electrons."}, "notes": ["Sites are numbered by element in the order of the structure's list, and are given only where an element's atoms differ by 0.05 e or more.", "A Bader charge is not an oxidation state: in a salt it's usually smaller, and in an alloy it also counts how the atoms share the space.", "Our own script averages the atoms' charges, and gives any maximum of the density on a bond between two like atoms of a non-metal or metalloid to those atoms.", "Electrons between the atoms, as in an electride, count as an atom's unless the density has a maximum there.", "The values leave out spin–orbit coupling."], "structure": {"cell": {"a": 16.612, "b": 4.235, "c": 10.231, "beta": 107.34}, "sites": [["Sr", "2a", 0, 0, 0], ["Sr", "4i", 0.1591, 0, 0.7095], ["Pt", "4i", 0.1949, 0, 0.1308], ["Pt", "4i", 0.3611, 0, 0.5503], ["Pt", "4i", 0.4748, 0, 0.2277], ["Al", "2d", 0, 0.5, 0.5], ["Al", "4i", 0.0445, 0, 0.3587], ["Al", "4i", 0.215, 0, 0.3965], ["Al", "4i", 0.3242, 0, 0.0305], ["Al", "4i", 0.3689, 0, 0.792]], "relaxed_in": "r²SCAN", "starting_structure": "a calculated one from the Alexandria database"}, "values": {"mean_charges_e": {"Sr": 1.39, "Pt": -3.19, "Al": 1.66}, "charges_of_unlike_sites_e": {"Pt1": -3.25, "Pt2": -3.71, "Pt3": -2.61, "Al1": 1.47, "Al2": 1.54, "Al3": 1.89, "Al4": 1.6, "Al5": 1.71}, "mean_basin_volumes_Å3": {"Sr": 17.6, "Pt": 35.2, "Al": 8.8}}, "ground_state": {"method": "r²SCAN", "program": "our DFT code", "energy_above_hull_meV_per_atom": 43, "magnetic_order": "none"}, "run_times": {"this_property": ["Our DFT code, r²SCAN single point with Bader charges (18 atoms, 288 k-points): 23 s on 16 vCPUs (AMD EPYC)."]}}